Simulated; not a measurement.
{"formula": "Ba2Rh2Zn", "space_group": "Immm", "property": "electric field gradients and quadrupole couplings", "method": {"name": "r²SCAN", "program": "dft", "known_error": "In our tests on 74 crystals, 83 quadrupole couplings of various elements lay typically 10% from the measured ones, and within 25% four times in five, though small ones can be far off."}, "notes": ["The gradients are for atoms at rest. Vzz is the tensor's principal value of largest size. A coupling is the size of eQVzz/h, for the isotope's tabulated quadrupole moment Q (Stone, IAEA, INDC(NDS)-0833, 2021)."], "caution": "Some of these results are doubtful; see the notes after them.", "structure": {"cell": {"a": 4.222, "b": 6.101, "c": 9.578}, "sites": [["Ba", "4i", 0, 0, 0.3079], ["Rh", "4g", 0, 0.2339, 0], ["Zn", "2b", 0, 0.5, 0.5]], "relaxed_in": "r²SCAN", "starting_structure": "a calculated one from the Open Quantum Materials Database"}, "values": {"sites": {"Ba": {"Vzz_1e21_V_per_m2": -7.89, "asymmetry": 0.4, "isotope": "137Ba", "quadrupole_coupling_size_MHz": 45.0, "highest_NQR_line_MHz": 23.1}, "Rh": {"Vzz_1e21_V_per_m2": -7.67, "asymmetry": 0.76}, "Zn": {"Vzz_1e21_V_per_m2": 9.16, "asymmetry": 0.69, "Vzz_axis": "along c", "isotope": "67Zn", "quadrupole_coupling_size_MHz": 27.0, "highest_NQR_line_MHz": 7.52}}}, "ground_state": {"method": "r²SCAN", "program": "dft", "energy_above_hull_meV_per_atom": 18, "magnetic_order": "none"}, "notes_on_the_results": {"notes": ["At Ba and Rh, a coarser mesh of k-points may change the gradient by up to a quarter, or by 0.04 × 10²¹ V/m² where it is small.", "The remaining notes are on the crystal's structure and ground state.", "The crystal lies 18 meV per atom above another structure of this formula, one from Alexandria in space group R-3m."]}, "run_times": {"this_property": ["r²SCAN single point with electric field gradients (5 atoms, 3,600 k-points): 16 s on 16 vCPUs (AMD EPYC).", "r²SCAN single point with electric field gradients (5 atoms, 1,536 k-points): 22 s on 4 vCPUs (AMD EPYC).", "Together these used 5.7 vCPU-minutes."]}}